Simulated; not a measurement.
{"reaction": "InCl2(NEtMe) → InCl2 + NEtMe", "what": "Loss of NEtMe from dichloro(ethylmethylamido)indium as a radical, in the gas", "ligands": {"NEtMe": "ethylmethylamido"}, "about": "Each species is calculated as one uncharged molecule in vacuum, in its lowest form found, whatever its form in a real solid, liquid or vapour. Molecules are chosen to fill series, and some have never been made.", "series": ["Loss of NEtMe from MCl2(NEtMe) as a radical, in the gas", "Loss of X from InCl2X as a radical, in the gas", "Loss of NEtMe from In(NEtMe)Z2 as a radical, in the gas"], "method": {"program": "The DFT code, in Gaussian basis sets, with all electrons and scalar relativity (X2C).", "structures": "Shapes, conformers and spins were searched with the learned potential OrbMol-v2. The lowest few of each spin were then relaxed in PBE0-D3(BJ), which also gave the harmonic vibrations. That used x2c-TZVPPall on C and H, and the energies' basis on other atoms.", "energies": "Single points on those structures, each with a search for lower electronic states, in x2c-TZVPPall (quadruple zeta from K on) with added diffuse functions, and with no counterpoise correction. Open shells are unrestricted, and so is a singlet where that lowers it. Each species has the spin that is lowest in ωB97M-V, which is the main method. ωB97M(2) is a double hybrid.", "CCSD(T)": "On restricted Hartree–Fock orbitals, in x2c-TZVPPall, plus MP2's change on going to x2c-QZVPPall with added diffuse functions. Hf to Hg instead have cc-pwCVTZ-PP and cc-pwCVQZ-PP, with core potentials. The valence is correlated, with any shells just under it, and the rest is frozen. It isn't extrapolated to a complete basis.", "thermal_terms": "An ideal gas at 1 bar, of rigid rotors with PBE0-D3(BJ)'s unscaled harmonic vibrations. The entropy of modes under about 100 cm⁻¹ is damped by Grimme's formula. Only one conformer counts, so entropies and free energies of floppy molecules are rough. All the methods share these terms, and the spin–orbit shift.", "charges_and_bond_orders": "Intrinsic charges and spin populations come from the DFT code's own form of intrinsic atomic orbitals, and bond orders are Wiberg–Mayer indices in similar orbitals.", "spin_orbit_coupling": "Its shift is that of self-consistent two-component PBE0, in a triple-zeta basis with spin–orbit core potentials on heavy atoms. A light degenerate radical has its first-order lowering instead, and a free F, Cl or Br atom has its hydride's shift plus that lowering (an atom's from the DFT code's built-in PBE atom)."}, "check_against_measurements": "This reaction counts as unchecked, as the check had too few cases like it. On 36 measured main-group bond enthalpies (nearly all to H, halogens or alkyls, and none of them to Ga or In), ωB97M-V is off by a mean of 10 kJ/mol (3.1%), and passes the marks that were set beforehand.", "check_of_the_search": "Of 139 random reactions that were searched again, with 2.5 times the effort and other random starts, 0 of 263 species and 2 of 32 saddles came out over 4 kJ/mol lower. The largest fall in a barrier was 41 kJ/mol (13%). The reaction enthalpies moved by a mean of 0.1 kJ/mol (0.04%). That leaves out 1 whose repeat hadn't ended.", "products_less_reactants": {"enthalpy_at_298_K_kJ_per_mol": {"ωB97M-V": 233.4, "PBE0-D3(BJ)": 216.2, "r²SCAN-D4": 204.9, "ωB97M(2)": 242.4, "CCSD(T)": 240.5}, "agreement": "The 5 values agree on its sign. They span 37 kJ/mol, or 16% of ωB97M-V's.", "its_parts_kJ_per_mol": {"ωB97M-V electronic energy": 244.6, "spin–orbit shift": 0.1, "PBE0-D3(BJ) zero-point energy": -12.0, "heating to 298 K": 0.7}, "PBE0-D3(BJ)_entropy_at_298_K_J_per_mol_K": 188, "ωB97M-V_Gibbs_energy_at_1_bar_kJ_per_mol": {"298 K": 177, "500 K": 138, "700 K": 98}, "D3(BJ)_dispersion's_part_of_PBE0's_value_kJ_per_mol": 14.1}, "the_broken_bond_in_PBE0-D3(BJ)": {"ligand": "NEtMe", "distances_Å": {"In–N": 1.989}, "bond_order": 0.95, "relaxed_force_constant_N_per_m": 325, "ligand's_intrinsic_charge_e": -0.26, "ligand's_Bader_charge_e": -0.44, "electronic_energy_to_part_the_unrelaxed_fragments_kJ_per_mol": 230, "their_relaxation_afterwards_kJ_per_mol": {"the rest": -2, "the ligand": -2}}, "ceilings_on_the_rate": {"method": "A rough ceiling, as no path was searched: the equilibrium constant, times the rate at which the two products would rejoin if every collision of hard spheres 5 Å across did so, and at most kT/h. A barrier to rejoining, a change of spin or the need to line up makes the real rate lower, perhaps by powers of ten. It's the forward rate alone, in the high-pressure limit, so a small molecule at a reactor's pressure can be far slower, and a surface far faster. The rates aren't checked against measurements, and an error of 10 kJ/mol changes one 8-fold at 300 °C. The methods share their entropies, whose error can be tenfold too, and isn't in the spread.", "200 °C": {"log10_of_the_rate_per_s": {"ωB97M-V": -6.0, "PBE0-D3(BJ)": -4.1, "r²SCAN-D4": -2.9, "ωB97M(2)": -7.0, "CCSD(T)": -6.8}, "spread_across_methods_in_powers_of_ten": 4.1, "in_ωB97M-V": {"set_by": "the products' parting", "ΔH_kJ_per_mol": 232, "log10_of_the_prefactor_of_exp(−ΔH/RT)_per_s": 19.6}}, "300 °C": {"log10_of_the_rate_per_s": {"ωB97M-V": -1.5, "PBE0-D3(BJ)": 0.0, "r²SCAN-D4": 1.1, "ωB97M(2)": -2.3, "CCSD(T)": -2.2}, "spread_across_methods_in_powers_of_ten": 3.4, "in_ωB97M-V": {"set_by": "the products' parting", "ΔH_kJ_per_mol": 231, "log10_of_the_prefactor_of_exp(−ΔH/RT)_per_s": 19.5}}, "400 °C": {"log10_of_the_rate_per_s": {"ωB97M-V": 1.6, "PBE0-D3(BJ)": 3.0, "r²SCAN-D4": 3.8, "ωB97M(2)": 0.9, "CCSD(T)": 1.1}, "spread_across_methods_in_powers_of_ten": 2.9, "in_ωB97M-V": {"set_by": "the products' parting", "ΔH_kJ_per_mol": 229, "log10_of_the_prefactor_of_exp(−ΔH/RT)_per_s": 19.4}}}, "species": [{"species": "InCl2(NEtMe)", "name": "dichloro(ethylmethylamido)indium", "formula": "C3H8Cl2InN", "spin": "singlet", "starts_relaxed": {"by the learned potential": 32, "by DFT, until clearly higher": 2}, "in_PBE0-D3(BJ)": {"bonds_to_the_centre": [{"ligand": "Cl", "count": 1, "distances_Å": {"In–Cl": 2.322}, "bond_order": 0.88, "relaxed_force_constant_N_per_m": 207, "ligand's_intrinsic_charge_e": -0.38}, {"ligand": "Cl", "count": 1, "distances_Å": {"In–Cl": 2.307}, "bond_order": 0.9, "relaxed_force_constant_N_per_m": 218, "ligand's_intrinsic_charge_e": -0.36}, {"ligand": "NEtMe", "count": 1, "distances_Å": {"In–N": 1.989}, "bond_order": 0.95, "relaxed_force_constant_N_per_m": 325, "ligand's_intrinsic_charge_e": -0.26}], "angles_degrees": {"Cl–In–Cl": [115], "Cl–In–N": [114, 131]}, "centre's_charge_e": {"intrinsic": 1.0, "Bader": 1.61}, "dipole_moment_D": 3.49, "highest_filled_level_eV": -6.68, "orbital_gap_eV": 4.73, "zero_point_energy_kJ_per_mol": 294.2, "entropy_at_298_K_J_per_mol_K": 438, "strongest_harmonic_infrared_bands_[cm⁻¹,km/mol]": [[374, 72], [1203, 63], [1272, 56], [2968, 71], [2985, 165]], "atoms_Å": "In 0.000 0.000 0.000; Cl 1.329 0.355 1.871; Cl -2.170 0.756 0.207; C -1.104 -0.856 -2.916; C 0.348 -1.248 -2.786; N 0.927 -0.905 -1.510; C 2.316 -1.281 -1.383; H -1.239 0.223 -2.808; H -1.722 -1.353 -2.164; H -1.490 -1.138 -3.896; H 0.449 -2.332 -2.948; H 0.929 -0.766 -3.587; H 2.712 -1.004 -0.405; H 2.932 -0.787 -2.146; H 2.447 -2.364 -1.503"}}, {"species": "InCl2", "name": "indium dichloride", "formula": "Cl2In", "spin": "doublet", "⟨S²⟩_in_ωB97M-V": 0.755, "starts_relaxed": {"by the learned potential": 8, "by DFT, until clearly higher": 3}, "in_PBE0-D3(BJ)": {"bonds_to_the_centre": [{"ligand": "Cl", "count": 2, "distances_Å": {"In–Cl": 2.352}, "bond_order": 0.95, "relaxed_force_constant_N_per_m": 178, "ligand's_intrinsic_charge_e": -0.36}], "angles_degrees": {"Cl–In–Cl": [119]}, "centre's_charge_e": {"intrinsic": 0.72, "Bader": 1.12}, "centre's_intrinsic_spin_population": 0.67, "dipole_moment_D": 2.57, "highest_filled_level_eV": -7.11, "orbital_gap_eV": 2.65, "zero_point_energy_kJ_per_mol": 4.5, "entropy_at_298_K_J_per_mol_K": 312, "strongest_harmonic_infrared_bands_[cm⁻¹,km/mol]": [[320, 19], [349, 82]], "atoms_Å": "In 0.000 0.000 0.000; Cl -2.211 -0.617 0.513; Cl 1.285 -1.389 -1.397"}}, {"species": "NEtMe", "name": "ethylmethylaminyl radical", "formula": "C3H8N", "smiles": "CC[N]C", "spin": "doublet", "⟨S²⟩_in_ωB97M-V": 0.754}], "run_times": ["search over shapes, conformers and spins, with the learned potential OrbMol-v2, 3 runs (3 to 15 atoms): 12 to 74 s each on 4 vCPUs (AMD EPYC, Intel Xeon).", "PBE0-D3(BJ) relaxations and vibrations, in the DFT code (15 atoms): 243 s on 8 vCPUs (AMD EPYC).", "single points in four functionals, with PBE0's charges and bond orders, in the DFT code (15 atoms): 105 s on 8 vCPUs (AMD EPYC).", "PBE0-D3(BJ) relaxations and vibrations, in the DFT code, 2 runs (3 to 12 atoms): 32 to 102 s each on 4 vCPUs (AMD EPYC).", "single points in four functionals, with PBE0's charges and bond orders, in the DFT code, 2 runs (3 to 12 atoms): 43 to 47 s each on 4 vCPUs (AMD EPYC).", "PBE0 single points without and with spin–orbit coupling, in the DFT code, 3 runs (3 to 15 atoms): 19 to 33 s each on 4 vCPUs (AMD EPYC).", "CCSD(T) in a triple-zeta basis, and MP2 in a quadruple-zeta one, in the DFT code (15 atoms): 228 s on 16 vCPUs (AMD EPYC).", "CCSD(T) in a triple-zeta basis, and MP2 in a quadruple-zeta one, in the DFT code, 2 runs (3 to 12 atoms): 14 to 94 s each on 8 vCPUs (AMD EPYC).", "PBE0-D3(BJ) single points of the two unrelaxed fragments, in the DFT code (3 atoms): 8 s on 4 vCPUs (AMD EPYC)."]}